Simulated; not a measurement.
{"formula": "RbClF4", "space_group": "I4/mcm", "property": "effective masses", "method": {"name": "r²SCAN without spin–orbit coupling or phonons, as the bare bands' conductivity masses, averaged over each edge's carriers at 300 K", "program": "The DFT code and BoltzTraP2 26.3.1", "known_error": "We have no test on bands as narrow as its holes', whose masses depend strongly on the functional, and whose real carriers often hop as small polarons, while in our tests the electrons' masses of 12 semiconductors were 8% off HSE06's."}, "notes": ["A carrier's mass is the harmonic mean over directions.", "The distance to the next band is the least at one k-point, among the states within 0.1 eV of the edge.", "Coordinates of k are in the reciprocal axes of the conventional cell.", "The remaining notes are on the crystal's structure and ground state.", "The gap of a halide in r²SCAN is typically 25 to 35% too narrow, by our tests."], "values": {"electron_mass_mₑ": 2.0, "electron_masses_by_direction_mₑ": {"in the ab plane": 2.1, "along c": 1.9}, "electron_density_of_states_mass_mₑ": 1.8, "effective_density_of_conduction_states_at_300_K_per_cm3": 6.1e+19, "conduction_bottom_at": "zone-boundary point k = (0, 0, 1)", "distance_to_the_next_conduction_band_eV": 0.24, "hole_mass_mₑ": 26, "hole_masses_by_direction_mₑ": {"in the ab plane": 43, "along c": 15}, "hole_density_of_states_mass_mₑ": 27, "effective_density_of_valence_states_at_300_K_per_cm3": 3.5e+21, "valence_top_at": "near k = (0.29, 0, 0)", "distance_to_the_next_valence_band_eV": 0.0}, "structure": {"cell": {"a": 6.342, "c": 11.159}, "sites": [["Rb", "4a", 0, 0, 0.25], ["Cl", "4d", 0, 0.5, 0], ["F", "16l", 0.1434, 0.6434, 0.1148]], "relaxed_in": "r²SCAN", "starting_structure": "a calculated one, made by putting other elements into a structure from the Materials Project or the Crystallography Open Database and relaxing it with the learned potential PET-OMat"}, "ground_state": {"method": "r²SCAN", "program": "dft", "energy_above_hull_meV_per_atom": 7, "magnetic_order": "none"}, "notes_on_the_results": {"notes": ["The remaining notes are on the crystal's structure and ground state.", "The crystal lies 7 meV per atom above another structure of this formula, one from Alexandria in space group C2/c."]}, "run_times": {"this_property": ["r²SCAN single point with band energies, 3 runs (12 atoms, 36 k-points): from 8 s (bands at 1 k-point) to 12 s (bands at 16 k-points) on 4 vCPUs (Intel Xeon), summing to 29 s.", "r²SCAN single point with band energies, 3 runs (12 atoms, 36 k-points): from 9 s (bands at 165 k-points) to 10 s (bands at 320 k-points) on 16 vCPUs, summing to 29 s.", "BoltzTraP2, band interpolation and Boltzmann transport (12 atoms, 6 bands, 171 irreducible k-points): 5 s on 4 vCPUs (Intel Xeon).", "Together these used 10 vCPU-minutes."]}}